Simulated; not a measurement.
{"step": "CH3OH* → CH2OH* + H*", "covered_by": "(MeCp)*, 3 in the cell, or 1.7 a nm²", "abbreviations": {"MeCp": "methylcyclopentadienyl, C6H7"}, "face": "Rh(211)", "about": "Part of a network of reactions for the thermal atomic layer deposition of Rh on itself. The slab was cut from the crystal at rev-vdW-DF2's lattice (a = 3.811 Å), and is 8.4 Å thick, with its lowest 50% of atoms held. It has (111) terraces three atoms wide, between (100) steps. In rev-vdW-DF2's tests of this slab with Cl, CO and an adatom, a finer k-mesh than the energies' moved an energy of adsorption by up to 0.02 eV (1.3%), a wider cell (where the site was the same) by 0.006 eV (0.4%), and more held layers by 0.03 eV (1.7%), where the percentages are of those energies' mean size. The clean slab has no moment in rev-vdW-DF2, but r²SCAN+rVV10 has a magnetic state that is 2 meV an atom lower, which isn't used.", "method": "Plane-wave PAW DFT in our DFT code. rev-vdW-DF2 made the structures and vibrations, from starts that learned potentials proposed, and r²SCAN+rVV10, optB88-vdW and RPBE are single points on those structures. optB88-vdW is close kin to rev-vdW-DF2, so their agreement shows little. RPBE has no dispersion, so it binds large fragments too weakly, to the slab and to each other. A star marks what is adsorbed. Energies are electronic, with no zero-point energy unless they say so. PET-MAD ran with D3 dispersion. The slab is Rh120, with its lowest 60 atoms held, in a cell of 1.78 nm² by 25 Å, with a dipole correction. Its k-mesh is 2×2 shifted for structures and 2×2 shifted for energies, which are extrapolated from a Gaussian smearing of 0.2 eV. Each energy had a search for lower electronic states. rev-vdW-DF2's also tested for a magnet, and the other methods have spin only where it found one. In a bond or a structure the slab's atoms are marked (s) and the layer's (l), and z is from the slab's highest atom under the layer alone. Atoms count as bonded within 1.22 times the sum of their covalent radii plus 0.1 Å, and hollows of different stacking aren't told apart. Wavenumbers are with the slab held still, so by the reduced mass the stretch of a bond to one of its atoms is too low, by up to about half where that atom is much the lighter. The layer is held still too, so the stretch of a heavy atom's bond to one of its light atoms can be several times too low. The layer's copies are spectators, and whatever the equation names is added to them. Every structure has that same count, which stay whole on the slab but are arranged anew, and its energy is taken against the layer alone, as its own search arranged it, which needn't be the lowest way. What is added can squeeze the spectators into the rest of a small cell, which can cost more than on a wide face at this coverage. Only a metal atom that is added, bare or in a complex, may bond to spectators, and not if one of its ligands is their like. Any other bond to one counts as another species, and so as another step. Whether such a layer would form, or last at a process's temperature, isn't tested here. Each reactant and product is at its lowest found, in a cell of its own with the whole layer.", "the_layer_alone_in_rev-vdW-DF2": {"copies_by_their_bonds": {"C to 1 Rh (×5)": 3}}, "search": "The learned potential PET-MAD began 18 scans and 40 guesses with the bonds half made, tried tops in 64 further arrangements of the spectators, and refined the lowest. DFT tried 3 of its lowest paths, and a lower one may exist. Moves between sites, of the spectators too, are taken to be faster than the step.", "known_errors": ["Against 15 barriers of small molecules on Ru, Rh, Ir and NiAl, derived from measurements (three are those of functionals that match molecular beams, one of them RPBE), the mean absolute error was 0.41 eV (46% of the mean size) in rev-vdW-DF2, 0.50 (55%) in r²SCAN+rVV10, 0.35 (39%) in optB88-vdW and 0.16 (18%) in RPBE. On average rev-vdW-DF2 put the 7 from the gas 0.56 eV (77%) too low, the 5 splittings on the surface 0.29 eV (31%) too low and the 3 recombinations 0.28 eV (22%) too high. In rev-vdW-DF2, 29 differences between them of over 0.2 eV (0.87 on average) were 58% off, and 86% had the right sign. So rev-vdW-DF2 missed our pass mark (0.2 eV and 25%, with differences under 50% off and 85% right in sign). RPBE met it. Trends between faces are barely tested. No measured case had a halogen, a precursor or a large ligand, or was on Mo or a silicide.", "That check is of clean faces. Among spectators only two values were checked, water's binding among O on Ru and CO's barrier to burning among O on Rh (with 0.44 of a layer, against the measured 0.5), and the mean absolute error was 0.18 eV (20% of the mean size) in rev-vdW-DF2, 0.33 (37%) in r²SCAN+rVV10, 0.18 (21%) in optB88-vdW and 0.27 (30%) in RPBE. These are too few for a pass.", "A lower arrangement may exist. A fragment that is no step's reactant has seldom had such a start.", "Of 161 random states and tops on covered faces, a search twice as long from another seed found one lower by over 0.1 eV for 29 (18%), by 1.12 eV at most, and only a higher one for 25. It found one for 1 of the 2 that had none.", "In 14 random cases with no spin in the narrower cells, VASP's r²SCAN+rVV10 gave the saddles' heights over their two ends within 0.008 eV of this program's on average (1.0% of their mean size), and 0.04 eV at worst."], "outcome": "The top is a saddle that was converged on DFT's forces, with a negative curvature along its mode. DFT relaxations from its two sides gave the structures before and after it. Those could stop at 0.05 eV/Å, so either may be a shelf and no true minimum.", "top_above_the_reactants_eV": {"covered": {"rev-vdW-DF2": 0.54, "r²SCAN+rVV10": 0.51, "optB88-vdW": 0.67, "RPBE": 0.72, "range": "0.21 eV, 34% of their mean size (0.16 eV without RPBE)"}, "clean": {"rev-vdW-DF2": 0.46, "r²SCAN+rVV10": 0.42, "optB88-vdW": 0.57, "RPBE": 0.68}}, "top_above_the_free_molecule_eV": {"covered": {"rev-vdW-DF2": -0.26, "r²SCAN+rVV10": -0.44, "optB88-vdW": -0.2, "RPBE": 0.6, "range": "1.04 eV, 277% of their mean size (0.24 eV without RPBE)", "signs": "differ, but only by RPBE's"}, "clean": {"rev-vdW-DF2": -0.36, "r²SCAN+rVV10": -0.57, "optB88-vdW": -0.28, "RPBE": 0.48}}, "top_above_the_products_eV": {"covered": {"rev-vdW-DF2": 0.89, "r²SCAN+rVV10": 0.96, "optB88-vdW": 0.93, "RPBE": 0.83, "range": "0.13 eV, 14% of their mean size (0.07 eV without RPBE)"}, "clean": {"rev-vdW-DF2": 0.81, "r²SCAN+rVV10": 0.86, "optB88-vdW": 0.85, "RPBE": 0.84}}, "reaction_energy_eV": {"covered": {"rev-vdW-DF2": -0.34, "r²SCAN+rVV10": -0.45, "optB88-vdW": -0.26, "RPBE": -0.11, "range": "0.34 eV, 117% of their mean size (0.19 eV without RPBE)", "signs": "agree"}, "clean": {"rev-vdW-DF2": -0.35, "r²SCAN+rVV10": -0.45, "optB88-vdW": -0.28, "RPBE": -0.16}}, "rise_of_the_top_from_the_clean_face_eV": {"rev-vdW-DF2": 0.1, "r²SCAN+rVV10": 0.13, "optB88-vdW": 0.09, "RPBE": 0.12, "range": "0.04 eV, 36% of their mean size (0.04 eV without RPBE)", "signs": "agree"}, "rates": {"about": "By transition-state theory, at kT/h over the highest in free energy of the top and the two sides, with no tunnelling, diffusion or count of equivalent paths. Where two fragments meet, a constant is per site, and is to be multiplied by both coverages. The adsorbate's atoms vibrate harmonically on a rigid slab, with imaginary modes and those under 50 cm⁻¹ raised to that, which understates the entropy of what is loosely bound. They leave out the layer's own vibrations and the entropy of its arrangements.", "°C": [200, 300, 400], "forward": {"rev-vdW-DF2_zero_point_change_to_the_top_eV": -0.16, "rev-vdW-DF2_prefactor_over_the_top_at_300_°C_per_s": "4.5e+11", "log10_rate_constant_per_s": {"rev-vdW-DF2": [7.5, 8.3, 8.8], "r²SCAN+rVV10": [7.9, 8.6, 9.1], "optB88-vdW": [6.2, 7.2, 7.9], "RPBE": [5.6, 6.7, 7.5], "range": [2.3, 1.9, 1.6], "range_without_RPBE": [1.7, 1.4, 1.2]}}, "backward": {"rev-vdW-DF2_zero_point_change_to_the_top_eV": -0.01, "rev-vdW-DF2_prefactor_over_the_top_at_300_°C_per_s": "4.9e+12", "log10_rate_constant_per_s": {"rev-vdW-DF2": [3.4, 5.0, 6.2], "r²SCAN+rVV10": [2.6, 4.4, 5.6], "optB88-vdW": [2.9, 4.6, 5.9], "RPBE": [3.9, 5.5, 6.6], "range": [1.3, 1.1, 1.0], "range_without_RPBE": [0.8, 0.6, 0.6]}}, "from_the_gas": {"about": "Of an ideal gas that is trapped at every collision, and then either leaves or takes this step, on 15 sites a nm². It assumes a free way to where the path begins, which may be a ready hole in the layer, so the real chance may be orders of magnitude lower.", "collisions_per_site_and_s_at_10_Pa": [14000.0, 13000.0, 12000.0], "log10_chance_per_collision_if_the_way_in_is_free": {"rev-vdW-DF2": [-0.6, -1.1, -1.5], "r²SCAN+rVV10": [0.0, -0.1, -0.4], "optB88-vdW": [-1.2, -1.7, -2.0], "RPBE": [-9.7, -8.7, -7.9], "range": [9.7, 8.6, 7.5], "range_without_RPBE": [1.2, 1.6, 1.6]}}}, "in_rev-vdW-DF2": {"apart": {"CH3OH*": "O to 1 Rh", "CH2OH*": "C to 1 Rh; O to 1 Rh", "H*": "H to 2 Rh"}, "along_the_path": {"before": {"eV_against_the_top_on_the_structures_mesh": -0.54, "parting_C1–H4_Å": 1.1, "bonded": "O to 1 Rh"}, "top": {"eV_against_the_top_on_the_structures_mesh": 0.0, "parting_C1–H4_Å": 1.45, "bonded": "C to 1 Rh; H to 2 Rh; O to 1 Rh"}, "after": {"eV_against_the_top_on_the_structures_mesh": -0.82, "parting_C1–H4_Å": 2.42, "bonded": "C to 1 Rh; H to 2 Rh; O to 1 Rh"}}, "at_the_top": {"bonds_to_the_slab_Å": {"C1–Rh(s)": [2.21], "H4–Rh(s)": [1.72, 1.99], "O5–Rh(s)": [2.32]}, "own_bonds_Å": {"C1–H2": 1.1, "C1–H3": 1.1, "C1–O5": 1.43, "O5–H6": 1.0}, "bader_charge_e": -0.05, "bader_charges_e": {"C1": 0.33, "H2": 0.04, "H3": 0.06, "H4": 0.02, "O5": -1.04, "H6": 0.54}, "work_function_eV": {"the_layer_alone": 4.05, "with_it": 3.92}, "wavenumbers_cm-1": "827i 115 139 214 238 398 609 699 784 936 1058 1160 1303 1370 1559 2932 2990 3141", "to_the_nearest_spectators_Å": ["H2–H(l) 2.05", "O5–H(l) 3.05", "H6–H(l) 3.50"], "structure_Å": "C1 0.00 0.00 1.70; H2 0.95 -0.32 2.16; H3 -0.84 -0.36 2.32; H4 0.50 -0.45 0.42; O5 -0.08 1.42 1.63; H6 0.67 1.75 1.06; Rh(s) -1.11 -0.89 0.01; Rh(s) 1.10 -0.43 -1.47; Rh(s) -1.64 1.77 -0.05; H(l) 2.61 -1.47 1.82; H(l) -2.85 2.36 2.50; H(l) 0.95 5.20 1.61"}}, "notes": ["Some of the clean face's values are from a cell of another width."], "doubts": ["The barrier to getting through the layer from the gas has no estimate here, and may be what limits this step."], "run_times": ["a search for a fragment's layers with the learned potential PET-MAD (250 atoms): 10,582 s on 16 vCPUs (AMD EPYC).", "anneals by molecular dynamics, and relaxations with a learned potential, and not DFT (159 atoms): 96 s on one shared H100.", "relaxations with a learned potential, and not DFT (159 atoms): 2 s on one shared H100.", "rev-vdW-DF2 relaxation of a slab in our DFT code, 4 runs (159 atoms): 344 to 1,196 s each on 16 vCPUs (AMD EPYC).", "rev-vdW-DF2 single point on a slab in our DFT code, with a search for lower electronic states, 4 runs (159 to 165 atoms): 113 to 1,054 s each on 16 vCPUs (AMD EPYC, Intel Xeon).", "a search for a fragment's poses with the learned potential PET-MAD (126 atoms): 472 s on 16 vCPUs (AMD EPYC).", "a search for a step's saddles with the learned potential PET-MAD, 2 runs (126 to 165 atoms): 1,304 to 4,268 s each on 16 vCPUs (AMD EPYC, Intel Xeon).", "a search for a fragment's poses among spectators with the learned potential PET-MAD (165 atoms): 917 s on 16 vCPUs (Intel Xeon).", "rev-vdW-DF2 search for a saddle and its ends in our DFT code, with the learned potential PET-MAD choosing the steps (165 atoms): 8,617 s on 16 vCPUs (Intel Xeon).", "r²SCAN+rVV10 single point on a slab in our DFT code, with a search for lower electronic states, 2 runs (159 to 165 atoms): 449 to 660 s each on 16 vCPUs (Intel Xeon).", "optB88-vdW single point on a slab in our DFT code, with a search for lower electronic states, 2 runs (159 to 165 atoms): 123 to 182 s each on 16 vCPUs (AMD EPYC, Intel Xeon).", "RPBE single point on a slab in our DFT code, with a search for lower electronic states, 2 runs (159 to 165 atoms): 156 to 657 s each on 16 vCPUs (Intel Xeon).", "rev-vdW-DF2 force constants of an adsorbate by finite differences in our DFT code (165 atoms): 1,605 s on 16 vCPUs (AMD EPYC)."]}